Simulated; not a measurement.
{"material": "Rh(111) on YF₃(010) (β-YF₃ structure)", "family": "metal films on oxides and halides", "design": {"metal": "Rh(111)", "substrate": "YF3(010)"}, "interface": "Rh(111) on YF₃(010) (β-YF₃ structure)", "metal_structure": "fcc", "model": "A clean film on a clean face, at 0 K. It is strained to a common cell with at least six of its atoms to a layer, and never to a smaller one or a multiple of that, even where the two lattices match, so it usually meets the face at many different sites. The work of adhesion is the work to part them, or twice the metal's surface energy if that is less. The contact angle follows from it by the Young–Dupré equation.", "method": "r²SCAN+rVV10 with PAW at 450 eV, in the DFT code. The learned potential PET-MAD searched for the face's reconstruction and the film's placing, and DFT relaxed the lowest that it found, with the ceramic's lower half held and the film's outer layers rigid. There is no dipole correction. Each material's crystal and surface energy, and an insulator's band edges, were calculated once beforehand, and aren't among this design's timed runs.", "check_against_measurements": {"summary": "The work of adhesion was compared with published wetting, mostly read at second hand (Harding 1970, Ogino 1973, Li 1992, Gladkikh 2015, and others). Nearly all is of liquid drops, whose works were divided by 0.78, the median ratio of the liquids' measured tensions to the calculated surface energies. On 46 pairs, changes were 0.73 J/m² off, against 0.84 for predicting none, but changes of substrate alone were no better than predicting none, and Fe, Co and Ni on silica came out about 1 J/m² too low. So the least change is supported only for a change of metal. A single contact angle, fitted to all pairs, does better, at 0.60. Pairs that reacted in the laboratory were left out, though some are allowed here, such as Ti on MgO. The angle was not scored, and the height and the barrier are unchecked. Three pairs that were found later, on Y₂O₃ and BaTiO₃, were missed by 0.4 to 0.6 J/m², and leave those figures nearly as they are. Only 16 of the listed crystals were compared, so the rest are unchecked, as are films of Sb, Bi and compounds.", "properties": {"work of adhesion": {"bar": "missed, with an error in a change of 0.73 J/m² where at most 0.45 was allowed, and 73% of signs right where 80% were needed", "least_change_taken_as_resolved": "0.8 J/m²"}}, "failed": {"a work of adhesion's change between two substrates": "an error in a change of 0.68 J/m², against a bar of 0.45 and 0.60 for predicting no change"}}, "known_limit": "The work to part is the strained film's, while the metal's surface energy is the unstrained one. The contact angle, the cap on the work of adhesion and any interface energy therefore mix the two, and may be biased where the strain changes the film's area by over 5%, as it does in this cell. The size of that bias wasn't calculated.", "work_of_adhesion_J_per_m2": 0.38, "work_to_part_J_per_m2": 0.38, "work_to_part_before_sides_relax_J_per_m2": 0.65, "work_to_part_by_PET_MAD_J_per_m2": 0.18, "given_back_as_sides_relax_J_per_m2": {"film": 0.24, "ceramic": 0.03}, "contact_angle_degrees": 149, "metal_surface_energy_J_per_m2": 2.67, "ceramic_surface_energy_mean_of_both_faces_J_per_m2": 0.81, "first_layer_above_highest_ceramic_atom_angstrom": 2.63, "first_layer_to_nearest_ceramic_atom": {"Rh–F": {"least_angstrom": 2.3, "mean_angstrom": 3.04, "film_atoms": 10, "film_atoms_near_the_least": 3, "near_means_within_angstrom": 0.35}, "Rh–Y": {"least_angstrom": 3.64, "mean_angstrom": 4.13, "film_atoms": 10, "film_atoms_near_the_least": 5, "near_means_within_angstrom": 0.35}}, "in_the_top_angstrom_of_a_cell_of_the_bare_face": "2 F", "area_angstrom2": 55.3, "film_principal_strains": [-0.0496, -0.0631], "angle_as_laid_between_film_shortest_in_plane_bond_and_face_shortest_repeat_degrees": 30.4, "k_mesh": [6, 2, 1], "electron_barrier_with_HSE06_edges_eV": 3.93, "ceramic_HSE06_gap_on_its_mesh_eV": 10.32, "barrier_range_over_the_middle_atoms_eV": 0.09, "barrier_definition": "The bulk's HSE06 conduction edge, lined up on the electrostatic potential at the slab's middle atoms, less the slab's r²SCAN+rVV10 Fermi level. The range is the span of those atoms' line-ups. That span is between single sites of a thin, relaxed slab, and isn't the mean's error. In 173 test designs the innermost atoms alone moved the mean by at most about 0.25 eV.", "bulk_HSE06_and_r2SCAN_edges_seconds_on_16_CPUs": 31, "crystals": ["YF₃ is indexed in Pnma, with a = 6.364 Å, b = 6.838 Å, c = 4.347 Å, as DFT relaxed it. It started from the Crystallography Open Database's entry 4124705, which PET-MAD relaxed first."], "structure_relaxed_by_PET_MAD": {"cell_angstrom": [[4.347, 0.0, 0.0], [0.0, 12.729, 0.0], [0.0, 0.0, 33.396]], "elements": ["F", "F", "F", "F", "Y", "Y", "Y", "Y", "F", "F", "F", "F", "F", "F", "F", "F", "F", "F", "F", "F", "Y", "Y", "Y", "Y", "F", "F", "F", "F", "F", "F", "F", "F", "F", "F", "F", "F", "Y", "Y", "Y", "Y", "F", "F", "F", "F", "F", "F", "F", "F", "F", "F", "F", "F", "Y", "Y", "Y", "Y", "F", "F", "F", "F", "F", "F", "F", "F", "Rh", "Rh", "Rh", "Rh", "Rh", "Rh", "Rh", "Rh", "Rh", "Rh", "Rh", "Rh", "Rh", "Rh", "Rh", "Rh", "Rh", "Rh", "Rh", "Rh", "Rh", "Rh", "Rh", "Rh", "Rh", "Rh", "Rh", "Rh", "Rh", "Rh", "Rh", "Rh", "Rh", "Rh", "Rh", "Rh", "Rh", "Rh", "Rh", "Rh"], "positions_angstrom": [[3.74, 1.011, 5.5], [3.74, 7.376, 5.5], [2.777, 4.194, 5.5], [2.777, 10.558, 5.5], [3.997, 5.563, 6.757], [3.997, 11.927, 6.757], [2.52, 2.38, 6.757], [2.52, 8.745, 6.757], [0.452, 3.318, 6.714], [0.452, 9.683, 6.714], [1.718, 0.136, 6.714], [1.718, 6.5, 6.714], [2.73, 4.236, 8.074], [2.73, 10.6, 8.074], [3.788, 1.054, 8.074], [3.788, 7.418, 8.074], [1.644, 2.139, 8.891], [1.644, 8.503, 8.891], [0.527, 5.321, 8.892], [0.527, 11.685, 8.892], [0.281, 0.831, 10.19], [0.281, 7.196, 10.19], [1.89, 4.013, 10.19], [1.89, 10.378, 10.19], [3.969, 3.042, 10.198], [3.969, 9.407, 10.198], [2.55, 6.225, 10.198], [2.55, 12.589, 10.198], [0.514, 5.308, 11.468], [0.514, 11.672, 11.468], [1.66, 2.126, 11.468], [1.66, 8.49, 11.468], [3.842, 1.04, 12.388], [3.843, 7.405, 12.384], [2.676, 4.223, 12.386], [2.677, 10.589, 12.385], [4.083, 5.501, 13.619], [4.082, 11.863, 13.623], [2.43, 2.316, 13.621], [2.436, 8.685, 13.62], [0.368, 3.292, 13.658], [0.367, 9.656, 13.655], [1.799, 0.108, 13.658], [1.804, 6.471, 13.659], [2.702, 4.191, 14.964], [2.698, 10.563, 14.967], [3.806, 1.012, 14.969], [3.819, 7.378, 14.962], [1.614, 2.099, 15.802], [1.626, 8.469, 15.788], [0.546, 5.284, 15.805], [0.541, 11.651, 15.813], [0.274, 0.788, 17.085], [0.315, 7.165, 17.076], [1.874, 3.978, 17.077], [1.868, 10.326, 17.093], [3.917, 3.028, 17.171], [3.923, 9.392, 17.164], [2.61, 6.196, 17.164], [2.586, 12.557, 17.186], [0.579, 5.307, 18.359], [0.558, 11.661, 18.361], [1.604, 2.12, 18.321], [1.61, 8.483, 18.329], [7.472, 8.501, 21.347], [5.298, 7.232, 20.873], [7.46, 11.054, 21.302], [5.299, 9.776, 20.872], [7.452, 13.587, 21.157], [5.263, 12.301, 20.554], [7.457, 16.142, 21.176], [5.306, 14.873, 20.503], [7.461, 18.677, 21.318], [5.273, 17.435, 20.594], [5.224, 8.493, 23.232], [7.395, 7.211, 23.583], [5.229, 11.053, 23.285], [7.396, 9.778, 23.58], [5.244, 13.562, 22.81], [7.402, 12.348, 23.55], [5.242, 16.141, 22.848], [7.408, 14.853, 23.533], [5.228, 18.66, 23.276], [7.401, 17.367, 23.555], [6.714, 8.492, 25.709], [4.54, 7.219, 25.709], [6.714, 11.037, 25.709], [4.54, 9.764, 25.709], [6.714, 13.583, 25.709], [4.54, 12.31, 25.709], [6.714, 16.129, 25.709], [4.54, 14.856, 25.709], [6.714, 18.675, 25.709], [4.54, 17.402, 25.709], [8.163, 8.492, 27.896], [5.989, 7.219, 27.896], [8.163, 11.037, 27.896], [5.989, 9.764, 27.896], [8.163, 13.583, 27.896], [5.989, 12.31, 27.896], [8.163, 16.129, 27.896], [5.989, 14.856, 27.896], [8.163, 18.675, 27.896], [5.989, 17.402, 27.896]]}, "structure_relaxed_by_DFT": {"cell_angstrom": [[4.347, 0.0, 0.0], [0.0, 12.729, 0.0], [0.0, 0.0, 33.396]], "elements": ["F", "F", "F", "F", "Y", "Y", "Y", "Y", "F", "F", "F", "F", "F", "F", "F", "F", "F", "F", "F", "F", "Y", "Y", "Y", "Y", "F", "F", "F", "F", "F", "F", "F", "F", "F", "F", "F", "F", "Y", "Y", "Y", "Y", "F", "F", "F", "F", "F", "F", "F", "F", "F", "F", "F", "F", "Y", "Y", "Y", "Y", "F", "F", "F", "F", "F", "F", "F", "F", "Rh", "Rh", "Rh", "Rh", "Rh", "Rh", "Rh", "Rh", "Rh", "Rh", "Rh", "Rh", "Rh", "Rh", "Rh", "Rh", "Rh", "Rh", "Rh", "Rh", "Rh", "Rh", "Rh", "Rh", "Rh", "Rh", "Rh", "Rh", "Rh", "Rh", "Rh", "Rh", "Rh", "Rh", "Rh", "Rh", "Rh", "Rh", "Rh", "Rh"], "positions_angstrom": [[3.74, 1.011, 5.5], [3.74, 7.376, 5.5], [2.777, 4.194, 5.5], [2.777, 10.558, 5.5], [3.997, 5.563, 6.757], [3.997, 11.927, 6.757], [2.52, 2.38, 6.757], [2.52, 8.745, 6.757], [0.452, 3.318, 6.714], [0.452, 9.683, 6.714], [1.718, 0.136, 6.714], [1.718, 6.5, 6.714], [2.73, 4.236, 8.074], [2.73, 10.6, 8.074], [3.788, 1.054, 8.074], [3.788, 7.418, 8.074], [1.644, 2.139, 8.891], [1.644, 8.503, 8.891], [0.527, 5.321, 8.892], [0.527, 11.685, 8.892], [0.281, 0.831, 10.19], [0.281, 7.196, 10.19], [1.89, 4.013, 10.19], [1.89, 10.378, 10.19], [3.969, 3.042, 10.198], [3.969, 9.407, 10.198], [2.55, 6.225, 10.198], [2.55, 12.589, 10.198], [0.514, 5.308, 11.468], [0.514, 11.672, 11.468], [1.66, 2.126, 11.468], [1.66, 8.49, 11.468], [3.841, 1.053, 12.343], [3.844, 7.417, 12.345], [2.687, 4.236, 12.345], [2.684, 10.602, 12.342], [4.079, 5.529, 13.619], [4.077, 11.888, 13.613], [2.455, 2.344, 13.61], [2.459, 8.707, 13.61], [0.383, 3.317, 13.613], [0.381, 9.68, 13.605], [1.801, 0.133, 13.611], [1.806, 6.494, 13.609], [2.717, 4.221, 14.918], [2.712, 10.582, 14.915], [3.82, 1.035, 14.915], [3.821, 7.4, 14.925], [1.63, 2.121, 15.735], [1.627, 8.48, 15.72], [0.568, 5.312, 15.754], [0.559, 11.665, 15.746], [0.301, 0.798, 17.042], [0.326, 7.182, 17.069], [1.893, 3.99, 17.045], [1.89, 10.333, 17.047], [3.939, 3.031, 17.086], [3.955, 9.408, 17.082], [2.622, 6.2, 17.105], [2.609, 12.566, 17.091], [0.57, 5.3, 18.289], [0.577, 11.676, 18.287], [1.639, 2.115, 18.244], [1.675, 8.489, 18.233], [7.498, 8.503, 21.306], [5.32, 7.23, 20.879], [7.485, 11.059, 21.249], [5.321, 9.785, 20.886], [7.469, 13.592, 21.12], [5.277, 12.304, 20.468], [7.478, 16.146, 21.125], [5.33, 14.871, 20.448], [7.483, 18.679, 21.258], [5.29, 17.437, 20.481], [5.214, 8.496, 23.279], [7.382, 7.208, 23.544], [5.22, 11.066, 23.278], [7.382, 9.791, 23.542], [5.248, 13.558, 22.718], [7.392, 12.359, 23.514], [5.253, 16.159, 22.724], [7.411, 14.862, 23.486], [5.22, 18.657, 23.272], [7.393, 17.365, 23.516], [6.684, 8.498, 25.686], [4.511, 7.225, 25.686], [6.684, 11.044, 25.686], [4.511, 9.771, 25.686], [6.684, 13.59, 25.686], [4.511, 12.317, 25.686], [6.684, 16.136, 25.686], [4.511, 14.863, 25.686], [6.684, 18.681, 25.686], [4.511, 17.408, 25.686], [8.133, 8.498, 27.874], [5.96, 7.226, 27.874], [8.133, 11.044, 27.874], [5.96, 9.771, 27.874], [8.133, 13.59, 27.874], [5.96, 12.317, 27.874], [8.133, 16.136, 27.874], [5.96, 14.863, 27.874], [8.133, 18.681, 27.874], [5.96, 17.408, 27.874]]}, "notes_on_the_results": {"warnings": ["Relaxed from where they part, the two sides would give 0.56 J/m². The work to part is less, since a side lies lower when it's relaxed as it was first made."]}, "run_times": ["search of a film's placings with PET-MAD (104 atoms): 99 s on 16 vCPUs (AMD EPYC).", "r²SCAN+rVV10 relaxation of a slab, 5 runs (40 to 104 atoms): 23 to 627 s each on 16 vCPUs (AMD EPYC, Intel Xeon).", "r²SCAN+rVV10 levels of a slab (104 atoms): 89 s on 16 vCPUs (Intel Xeon)."]}